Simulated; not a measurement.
{"formula": "Si5O(PO4)6", "space_group": "R-3", "property": "point defect", "of": {"defect": "N on O's site", "site": ["O", "18f", 0.0206, 0.8188, 0.4101]}, "method": {"name": "HSE06 supercell at one k-point, with the atoms held where r²SCAN left them after a search in PBEsol, and corrected for its size", "program": "VASP 6.6.1, with our DFT code for the band gap and the permittivities, and pydefect 0.10.1 for the correction"}, "notes": ["Charges from +1 to −1 were calculated, in a supercell of 108 atoms whose images lie 9.3 Å apart. There, at one mean-value k-point, away from Γ, VASP relaxed ten defect structures with PBEsol, and then, with r²SCAN, the best at each charge that the defect held. A relaxation stops, often at its first step in the second functional, once it is predicted to gain under 4 meV more in the first or 8 meV in the second, and that gain is counted. One that runs out of steps may have up to 50 meV left. The size correction (after Kumagai and Oba) uses a static permittivity of 5.0 to 5.4 by axis. Of three sites it is on the one that is lowest at a charge of −1, by 0.65 and 0.95 eV in PBEsol. Its other charges were started only there, and on another site its levels may differ. Of the five sites that O has, only three were calculated.", "The remaining notes are on the crystal's structure and ground state.", "The gap in r²SCAN is typically 20 to 30% too narrow, by our tests."], "caution": "Some of these results are doubtful; see the notes after them.", "structure": {"cell": {"a": 7.868, "c": 24.196}, "sites": [["Si", "3a", 0, 0, 0], ["Si", "6c", 0, 0, 0.1799], ["Si", "6c", 0, 0, 0.4342], ["P", "18f", 0.0191, 0.2856, 0.9075], ["O", "3b", 0, 0, 0.5], ["O", "18f", 0.0206, 0.8188, 0.4101], ["O", "18f", 0.0647, 0.2092, 0.9593], ["O", "18f", 0.0804, 0.8742, 0.7783], ["O", "18f", 0.0828, 0.87, 0.1374]], "relaxed_in": "r²SCAN", "starting_structure": "a calculated one from the Materials Project"}, "values": {"stable_charges": null, "transition_levels": null}, "ground_state": {"method": "r²SCAN", "program": "our DFT code", "energy_above_hull_meV_per_atom": 0, "magnetic_order": "none"}, "notes_on_the_results": {"notes": ["VASP then ran HSE06 on three of the defect's structures and on the perfect cell, with the atoms held. Those are the states that were stable in r²SCAN or might become so, and the hybrid hasn't tested any other charge. The valence-band top is the perfect cell's highest level, moved by r²SCAN's step from its k-point to the true top, and the gap of 7.8 eV is HSE06's by our DFT code.", "Its levels in HSE06 aren't settled, since not every run finished soundly.", "Counting from the valence-band top, the study from r²SCAN's energies, in the same gap, has (+1/0) at 0.13 eV; (0/−1) at 2.63 eV.", "These further numbers aren't settled. By HSE06's own states, at 0 and −1, (0/−1) lies 2.53 eV above the valence-band top."], "on_the_method": {"known_error": "Only two deep acceptors' levels were checked, which were 0.06 and 0.13 eV deeper than measured."}}, "run_times": {"this_property": ["Our DFT code, r²SCAN single point (36 atoms, 25 k-points): 10 s on 4 vCPUs (AMD EPYC).", "Our DFT code, HSE06 single point with band energies (36 atoms, 16 k-points, bands at 1 k-point): 66 s on 16 vCPUs (AMD EPYC).", "Our DFT code, r²SCAN single point with band energies (36 atoms, 4×4×4 k-mesh, bands at 4 k-points): 8 s on 16 vCPUs (AMD EPYC).", "Our DFT code, r²SCAN DFPT Γ-point phonons, permittivity and Born charges with their ground state (36 atoms, 25 k-points, further k-points of its own for the field's response): 82 s on 16 vCPUs (AMD EPYC).", "pydefect, finite-size charge corrections, 11 runs: 2 to 3 s each on 4 vCPUs (AMD EPYC), summing to 25 s.", "Its runs, timed or not, include those on the perfect crystal, and the semilocal search for the defect's structures."]}}